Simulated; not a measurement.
{"formula": "Cs3KTe2O8", "space_group": "P-3m1", "property": "spin–orbit splittings at the band edges", "method": {"name": "r²SCAN with spin–orbit coupling", "program": "dft", "known_error": "In our tests on 11 semiconductors with no atom heavier than tellurium, r²SCAN's split-off energies were typically 5% under the measured ones (in Carrier and Wei, arXiv:cond-mat/0403409), while its gaps are usually too narrow, and its spin splittings have had only one test against measurement (Sakano et al., arXiv:1205.3005)."}, "notes": ["The bands, and so the gap, were made self-consistent with spin–orbit coupling, with no atom moved.", "The crystal has an inversion, which with time reversal keeps every level twofold, so no band's spins are split.", "The remaining notes are on the crystal's structure and ground state.", "The gap in r²SCAN is typically 20 to 30% too narrow, by our tests."], "values": {"r²SCAN_gap_without_the_coupling_eV": 3.72, "r²SCAN_gap_with_the_coupling_eV": 3.72, "valence_top_at": "K", "conduction_bottom_at": "Γ", "valence_spin_splitting_meV": 0, "valence_spin_splitting_coefficient_α_eV_Å": 0, "conduction_spin_splitting_meV": 0, "conduction_spin_splitting_coefficient_α_eV_Å": 0}, "structure": {"cell": {"a": 6.557, "c": 8.414}, "sites": [["Cs", "1a", 0, 0, 0], ["Cs", "2d", "1/3", "2/3", 0.337], ["K", "1b", 0, 0, 0.5], ["Te", "2d", "1/3", "2/3", 0.7835], ["O", "2d", "1/3", "2/3", 0.9989], ["O", "6i", 0.1838, 0.8162, 0.7034]], "relaxed_in": "r²SCAN", "starting_structure": "a calculated one from the Alexandria database"}, "ground_state": {"method": "r²SCAN", "program": "dft", "energy_above_hull_meV_per_atom": 0, "magnetic_order": "none"}, "notes_on_the_results": {"notes": ["Without the coupling, neither edge is a threefold level that lies clear of the other bands, so no split-off energy is given."]}, "run_times": {"this_property": ["r²SCAN+SOC single point with band energies (14 atoms, 36 k-points, with a search for the band edges over many further k-points): 11 s on 16 vCPUs (AMD EPYC)."]}}